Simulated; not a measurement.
{"material": "amorphous Hf₃₉Al₂₁La₂₀Ti₂₀ oxide", "nominal_atomic_percent": {"Al": 7.51, "Hf": 13.95, "La": 7.16, "O": 64.22, "Ti": 7.16}, "how_its_cells_were_made": "The learned potential PET-MAD-S 1.6 cooled 6 melts of about 100 atoms (starting temperature 4000 to 4500 K) at 88 to 99 K/ps, with its pressure corrected to DFT's, to 45% of their starting temperature, and then to 300 K in a few ps. VASP, in r²SCAN+rVV10 without spin, then relaxed each glass's atoms and volume at 0 K. Springs kept the hot anions from pairing. So fast a quench leaves more disorder than a real glass has, and the composition may really crystallise or unmix.", "cell": "Number 5 of 6. One cell's values scatter about the glass's.", "atoms_in_the_cell": {"Al": 7, "Hf": 13, "La": 7, "O": 63, "Ti": 8}, "structure": {"method": "A learned potential's quench, last relaxed in r²SCAN+rVV10 by our DFT code.", "cubic_cell_side_angstrom": 10.657, "positions_angstrom": {"Al": [[9.44, 1.28, 2.84], [6.14, 1.8, 5.21], [3.56, 2.55, 6.49], [9.76, 1.81, 0.05], [7.19, 7.01, 8.28], [9.94, 4.16, 9.34], [4.04, 0.49, 2.36]], "Hf": [[1.25, 5.98, 2.66], [7.23, 10.16, 0.92], [7.48, 6.65, 4.94], [1.87, 2.77, 2.11], [1.75, 7.04, 9.52], [9.73, 9.68, 8.89], [5.65, 9.4, 4.48], [6.41, 7.24, 1.93], [3.53, 4.97, 0.47], [6.56, 0.75, 7.86], [8.91, 4.59, 1.92], [6.93, 4.05, 9.95], [10.22, 3.45, 4.9]], "La": [[4.12, 1.8, 9.97], [1.29, 9.98, 0.97], [4.15, 6.08, 7.19], [4.61, 4.9, 3.85], [10.57, 6.5, 6.43], [2.37, 9.75, 7.28], [9.09, 10.0, 5.6]], "O": [[8.51, 0.13, 7.77], [5.64, 7.89, 8.22], [2.98, 1.15, 5.58], [3.17, 5.64, 9.23], [6.71, 0.2, 5.75], [2.77, 4.61, 2.46], [10.08, 1.27, 4.5], [4.16, 2.42, 2.18], [4.57, 10.55, 8.28], [5.0, 5.89, 1.56], [6.88, 3.62, 1.43], [7.58, 2.61, 6.25], [9.39, 7.72, 4.47], [1.93, 7.2, 7.46], [6.59, 10.22, 9.59], [7.75, 5.97, 2.96], [10.36, 8.79, 7.22], [5.68, 7.16, 3.87], [0.21, 3.48, 6.89], [6.74, 9.18, 2.75], [9.06, 3.1, 3.23], [8.76, 4.84, 5.45], [0.04, 2.57, 9.42], [3.88, 9.35, 2.95], [3.22, 0.23, 0.69], [9.03, 0.21, 10.57], [8.98, 3.44, 0.14], [3.54, 4.21, 5.96], [5.76, 8.46, 0.42], [0.98, 8.14, 2.7], [7.1, 8.49, 5.55], [2.11, 6.5, 0.79], [7.81, 1.09, 2.19], [8.51, 4.15, 8.39], [2.69, 6.69, 4.09], [0.63, 0.74, 6.57], [7.93, 5.79, 0.22], [4.98, 3.93, 10.22], [8.44, 8.29, 1.22], [0.34, 4.23, 1.88], [6.17, 3.07, 3.98], [3.09, 8.61, 9.51], [1.37, 2.8, 4.17], [10.57, 5.79, 9.44], [5.2, 2.07, 6.73], [1.45, 9.6, 4.92], [0.06, 1.57, 1.52], [6.17, 5.33, 5.8], [5.6, 0.67, 1.23], [2.63, 2.24, 7.98], [8.37, 7.95, 9.24], [9.73, 10.04, 2.83], [5.26, 0.71, 3.84], [2.44, 3.24, 0.23], [0.32, 5.28, 4.38], [3.94, 8.73, 5.55], [8.22, 6.63, 6.94], [0.13, 8.3, 10.23], [10.02, 6.48, 1.72], [6.38, 5.4, 8.44], [2.2, 0.76, 2.91], [0.79, 0.09, 9.1], [6.64, 2.23, 9.17]], "Ti": [[2.74, 8.51, 4.11], [1.47, 0.91, 4.66], [5.0, 9.05, 9.46], [0.84, 2.0, 7.82], [9.28, 7.08, 10.63], [6.16, 2.22, 2.33], [9.75, 8.24, 2.76], [7.54, 4.33, 6.77]]}}, "density": {"method": "The volume that VASP's r²SCAN+rVV10 gave after the learned potential's quench.", "known_error": "It was 4% from the measured density (root mean square) in 45 oxide glasses and dense films.", "g_per_cm3": 6.69}, "thermal_conductivity": {"method": "Calculated by the harmonic theory of Allen and Feldman, in r²SCAN+rVV10 without spin, by our plane-wave PAW DFT code. That relaxed the cell's atoms again at its volume, to 0.003 eV/Å, and found its force constants by perturbation theory, at 500 eV and Γ. They were interpolated to 4×4×4 wavevectors, with the long-ranged forces of the Born charges. A mode's diffusivity sums its couplings to the others by the heat flux, and we gave that sum's delta function a Gaussian's standard deviation of 1.2 meV, which is four spacings of the lower half of the modes. The modes have Bose–Einstein statistics, and the structure is frozen at every temperature. Anharmonicity, the long free paths of sound waves, any electrons' heat and a film's interfaces are left out.", "known_error": "It usually reads low, and it failed its check on films. For about 55 bulk oxide glasses at room temperature, it gave a median 0.8 of the measured value, and 0.65 to 1.1 for eight in ten. About a quarter of those were measured as diffusivities, which we multiplied by our own heat capacities. For 19 oxide and nitride films the median was 0.8 too, but that range was 0.5 to 1.6, and it predicted the changes between one laboratory's films no better than assuming none. In–Zn and In–Ga–Zn oxides read 0.45 to 0.75, and no oxide of Hf or Zr could be checked. Other temperatures are nearly unchecked, and the cold values can be much lower still, as Si₃N₄'s was at 100 K.", "at_300_k_w_per_m_k": 0.86, "along_x_y_and_z_at_300_k_w_per_m_k": [0.825, 0.904, 0.851], "by_temperature_w_per_m_k": {"100 K": 0.378, "150 K": 0.552, "200 K": 0.687, "250 K": 0.787, "300 K": 0.86, "400 K": 0.953, "500 K": 1.01, "600 K": 1.04}}, "dielectric_response": {"method": "Perturbation theory in r²SCAN+rVV10 by our DFT code, on a shifted 2×2×2 mesh, with the ions' part from the harmonic modes at Γ. One soft mode can dominate that part in a cell.", "known_error": "These weren't themselves checked against measurements. In 356 oxide cells both constants were a median 2% above those of a method in VASP, whose static constant erred by about 25% against measured oxides. That one was 1.6 to 1.8 times too high for five of nine films with much La or Zr, and only 0.4 to 0.6 of the four highest measured constants, those of Nb₂O₅, SrTa₂O₆, LaLuO₃ and a bismuth borate.", "electronic_dielectric_constant": 4.34, "static_dielectric_constant": 19.8, "mean_born_charges_e": {"Al": 3.07, "Hf": 5.02, "La": 4.26, "O": -2.42, "Ti": 4.52}}, "run_times": ["r²SCAN+rVV10 relaxation, perturbation theory with a field and Allen–Feldman sums in our DFT code (98 atoms): 686 s on 16 vCPUs (AMD EPYC)."]}